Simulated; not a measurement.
{"formula": "KTlSiSe3", "space_group": "C2/m", "property": "spin–orbit splittings at the band edges", "method": {"name": "r²SCAN with spin–orbit coupling", "program": "dft", "known_error": "In our tests on 11 semiconductors with no atom heavier than tellurium, r²SCAN's split-off energies were typically 5% under the measured ones (in Carrier and Wei, arXiv:cond-mat/0403409), while its gaps are usually too narrow, and its spin splittings have had only one test against measurement (Sakano et al., arXiv:1205.3005)."}, "notes": ["The bands, and so the gap, were made self-consistent with spin–orbit coupling, with no atom moved.", "The crystal has an inversion, which with time reversal keeps every level twofold, so no band's spins are split.", "Coordinates of k are in the reciprocal axes of the conventional cell.", "The remaining notes are on the crystal's structure and ground state.", "The gap in r²SCAN+rVV10 is typically 20 to 30% too narrow, by our tests."], "structure": {"cell": {"a": 12.955, "b": 6.852, "c": 9.468, "beta": 122.67}, "sites": [["K", "4i", 0.201, 0, 0.8254], ["Tl", "4i", 0.3944, 0, 0.6051], ["Si", "4i", 0.1137, 0, 0.1837], ["Se", "4g", 0, 0.2524, 0], ["Se", "4i", 0.1038, 0, 0.4112], ["Se", "4i", 0.3036, 0, 0.2334]], "relaxed_in": "r²SCAN+rVV10", "starting_structure": "a calculated one, made by putting other elements into a structure from the Materials Project or the Crystallography Open Database and relaxing it with the learned potential PET-OMat"}, "values": {"r²SCAN_gap_without_the_coupling_eV": 2.08, "r²SCAN_gap_with_the_coupling_eV": 2.02, "valence_top_at": "near k = (0.49, 0.47, −0.12)", "conduction_bottom_at": "near k = (0.08, 0, −0.37)", "valence_spin_splitting_meV": 0, "valence_spin_splitting_coefficient_α_eV_Å": 0, "conduction_spin_splitting_meV": 0, "conduction_spin_splitting_coefficient_α_eV_Å": 0}, "ground_state": {"method": "r²SCAN+rVV10", "program": "dft", "energy_above_hull_meV_per_atom": 0, "magnetic_order": "none"}, "notes_on_the_results": {"notes": ["Without the coupling, neither edge is a threefold level that lies clear of the other bands, so no split-off energy is given."]}, "run_times": {"this_property": ["r²SCAN single point, 2 runs (12 atoms): 6 s (30 k-points) and 14 s (108 k-points) on 4 vCPUs (Intel Xeon 6975P-C).", "r²SCAN single point with band energies (12 atoms, 30 k-points, bands at 76 k-points): 9 s on 16 vCPUs (AMD EPYC).", "r²SCAN single point with band energies, 2 runs (12 atoms, 30 k-points): 12 s (bands at 11 k-points) and 14 s (bands at 24 k-points) on 4 vCPUs (AMD EPYC).", "r²SCAN+SOC single point with band energies (12 atoms, 30 k-points, with a search for the band edges over many further k-points): 22 s on 16 vCPUs (Intel Xeon).", "Together these used 11 vCPU-minutes."]}}